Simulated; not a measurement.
{"formula": "La2Ir3Si5", "space_group": "Ibam", "property": "plasma frequency and Fermi velocity", "method": {"name": "r²SCAN", "program": "The DFT code and BoltzTraP2 26.3.1", "known_error": "In our tests on 28 metals, its plasma frequencies missed the measured ones by 13% in the median and were mostly too high, most of all in the magnets Fe and FeSn, at 1.7 and 2.6 times the measured."}, "notes": ["BoltzTraP2 interpolated the bands from 1976 irreducible k-points. The sums over the Fermi surface are at 300 K, without spin–orbit coupling. The plasma frequency is Drude's, unscreened. All electrons are taken to have one mean free path λ, which isn't calculated. Correlations that make electrons heavier are left out."], "structure": {"cell": {"a": 10.057, "b": 11.775, "c": 5.941}, "sites": [["La", "8j", 0.232, 0.3703, 0], ["Ir", "4a", 0, 0, 0.25], ["Ir", "8j", 0.1133, 0.6388, 0], ["Si", "4b", 0.5, 0, 0.25], ["Si", "8g", 0, 0.2295, 0.25], ["Si", "8j", 0.1497, 0.1075, 0]], "relaxed_in": "r²SCAN", "starting_structure": "a calculated one from the Open Quantum Materials Database"}, "values": {"plasma_frequency_eV": 2.33, "rms_fermi_velocity_1e5_m_per_s": 3.29, "resistivity_times_mean_free_path_1e-16_ohm_m2": 32.9, "lowest_plasma_frequency_eV": 2.07, "highest_plasma_frequency_eV": 2.76, "resistivity_times_mean_free_path_along_best_axis_1e-16_ohm_m2": 25.4, "resistivity_times_mean_free_path_along_worst_axis_1e-16_ohm_m2": 40.5}, "ground_state": {"method": "r²SCAN", "program": "dft", "energy_above_hull_meV_per_atom": 0, "magnetic_order": "none"}, "notes_on_the_results": {"notes": ["The plasma frequency is 2.76 eV along c, 2.10 along a and 2.07 along b, with a root mean square of 2.33. On their own k-mesh, these sums have 0.34 states per eV and atom at the Fermi level.", "The resistivity times λ is 25.4 × 10⁻¹⁶ Ω m² along c, 37.0 along b and 40.5 along a, with a harmonic mean of 32.9."]}, "run_times": {"this_property": ["r²SCAN single point with band energies, 10 runs (20 atoms, 144 k-points): from 18 s (bands at 51 k-points) to 1.7 min (bands at 988 k-points) on 16 vCPUs (AMD EPYC), summing to 10 min.", "BoltzTraP2, band interpolation and Boltzmann transport, 5 runs (20 atoms, 6 bands): from 2 s (106 irreducible k-points) to 21 s (1,976 irreducible k-points) on 4 vCPUs (AMD EPYC), summing to 33 s.", "Together these used 2.7 vCPU-hours."]}}